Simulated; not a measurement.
{"formula": "Na2Cu(OH)4", "space_group": "Pna2_1", "property": "Bader charges", "method": {"name": "r²SCAN+U (U = 3 eV on Cu), with Bader's analysis of the density", "program": "our DFT code", "known_error": "In our tests on over 100 crystals, our DFT code's and VASP's mean charges of an element differed by 0.01 e in the median, and by about 0.3 e at most, in perchlorates, where our DFT code's match a calculation with all the electrons."}, "notes": ["A Bader charge is not an oxidation state: in a salt it's usually smaller, and in an alloy it also counts how the atoms share the space.", "Our own script averages the atoms' charges, and gives any maximum of the density on a bond between two like atoms of a non-metal or metalloid to those atoms.", "The remaining notes are on the crystal's structure and ground state.", "In our tests on ten oxides and oxychlorides of divalent Cu, the gap in r²SCAN with a U missed measured ones by 0.4 eV on average, and was from 1.0 too narrow to 0.4 too wide.", "r²SCAN+U can choose the wrong magnetic order, or give one to a crystal that really has none."], "caution": "The crystal's structure or ground state is in some doubt; see the notes after the results.", "values": {"mean_charges_e": {"Na": 0.88, "Cu": 1.17, "O": -1.27, "H": 0.54}, "mean_basin_volumes_Å3": {"Na": 8.0, "Cu": 10.5, "O": 15.6, "H": 2.4}}, "structure": {"cell": {"a": 6.665, "b": 6.634, "c": 8.945}, "sites": [["Na", "4a", -0.002, 0.2102, 0], ["Na", "4a", 0.2434, 0.4946, 0.2499], ["Cu", "4a", 0.2328, 0.4932, 0.7499], ["O", "4a", 0.0321, 0.2803, 0.754], ["O", "4a", 0.0524, 0.1934, 0.2491], ["O", "4a", 0.2076, 0.5152, 0.9715], ["O", "4a", 0.2376, 0.4827, 0.5278], ["H", "4a", 0.0017, 0.2416, 0.6527], ["H", "4a", 0.0123, 0.2075, 0.3519], ["H", "4a", 0.0971, 0.4567, 0.506], ["H", "4a", 0.2685, 0.1574, 0.4896]], "relaxed_in": "r²SCAN+U (U = 3 eV on Cu)", "starting_structure": "a measured one from the Crystallography Open Database"}, "ground_state": {"method": "r²SCAN+U", "program": "our DFT code", "energy_above_hull_meV_per_atom": 0, "magnetic_order": "ferromagnetic", "kind_of_order_is_decided_in_this_method": false}, "notes_on_the_results": {"notes": ["The remaining notes are on the crystal's structure and ground state.", "The magnetic order is undecided, since the lowest states are too close to rank with confidence.", "The gap depends on the order: in r²SCAN+U and on the same k-points, another state, with opposed spins and no net moment, has a gap that is 0.05 eV wider."]}, "run_times": {"this_property": ["Our DFT code, r²SCAN+U single point with Bader charges (44 atoms, 120 k-points, spin-polarised): 93 s on 16 vCPUs (AMD EPYC)."]}}